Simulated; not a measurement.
{"formula": "PbPuV2O8", "space_group": "C2/m", "property": "refractive index and optical absorption", "method": {"name": "r²SCAN by independent particles, moved to HSE06's gap, without excitons, local fields, phonons or spin–orbit coupling", "program": "dft", "known_error": "We have no test on magnets, and in our tests on 54 other crystals with direct gaps over 1.2 eV, it missed the refractive index measured below the gap by 3% on average."}, "notes": ["Spin–orbit coupling, which is left out, splits a partly filled f shell, and may change the gap and this spectrum markedly.", "The onsets share the error of HSE06's gap. We have no test on such magnets, and in our tests on four magnetic dioxides of actinides HSE06 missed the measured gap by 0.3 eV on average.", "Coordinates of k are in the reciprocal axes of the conventional cell.", "The remaining notes are on the crystal's structure and ground state.", "A partly filled 5f shell has several states in r²SCAN, and a calculation can end in one that is up to 0.1 eV per atom above the lowest, with another gap and another ranking of the magnetic orders.", "r²SCAN puts the filled 5f levels of plutonium too high and the empty ones too low, so the real gap may be much wider than r²SCAN's, as it was by 1.5 to 2 eV in our tests of three dioxides.", "r²SCAN can choose the wrong magnetic order, or give one to a crystal that really has none."], "caution": "Some of these results are doubtful; see the notes after them.", "structure": {"cell": {"a": 8.769, "b": 5.844, "c": 7.648, "beta": 89.98}, "sites": [["Pb", "2a", 0, 0, 0], ["Pu", "2c", 0, 0, 0.5], ["V", "4i", 0.3692, 0, 0.2605], ["O", "4i", 0.243, 0, 0.43], ["O", "4i", 0.2823, 0, 0.0698], ["O", "8j", 0.022, 0.2493, 0.7221]], "relaxed_in": "r²SCAN", "starting_structure": "a calculated one from the Alexandria database"}, "values": {"refractive_index_at_long_wavelengths": 2.04, "electronic_permittivity": 4.17, "refractive_index_at_589_nm": 2.11, "refractive_index_at_589_nm_by_polarisation": {"along b": 2.06, "along a": 2.09, "along c": 2.17}, "birefringence_at_long_wavelengths": 0.101, "birefringence_at_589_nm": 0.107, "abbe_number": 20, "onset_of_direct_absorption_at_1_per_μm_eV": 2.88, "onset_above_band_gap_eV": 0.08, "onset_of_direct_absorption_at_10_per_μm_eV": 4.61, "direct_absorption_at_589_nm_per_μm": 0, "efficiency_of_an_ideal_solar_cell_0.5_μm_thick_by_direct_absorption_percent": 4.3}, "ground_state": {"method": "r²SCAN", "program": "dft", "energy_above_hull_meV_per_atom": 27, "magnetic_order": "ferromagnetic", "kind_of_order_is_decided_in_this_method": false}, "notes_on_the_results": {"notes": ["Every transition is moved up by 1.65 eV, which makes the least direct gap 2.84 eV, as in HSE06. The band gap in HSE06 is 2.81 eV, and without phonons nothing is absorbed between the two.", "The transition across r²SCAN's least direct gap, at the zone-boundary point k = (0.5, 0.5, 0.5), is forbidden or nearly so: its Kane energy 2|p|²/m is under 0.01 eV. No transition at that point up to 3.0 eV higher has a mean Kane energy of 1 eV.", "Some polarisation reaches 1 per μm at 2.86 eV, and at 3.20 eV all of them do, a spread of 0.33 eV. The first polarisation lies at 7° from c and the last at 41° from c, 48° apart. In between, the strongest absorption falls back to 0.25 per μm, at 3.12 eV.", "Up to 10 eV, the mean ε₂, smoothed by 0.1 eV, has peaks of 5.2 at 7.2 eV and 6.8 at 8.9 eV.", "Sunlight (AM1.5G) offers 3.0 mA/cm² above the band gap of 2.81 eV, of which a film 500 nm thick on a mirror, with no reflection at its front, absorbs 1.9. With only the radiative loss of a perfect absorber with that gap, a film's efficiency would be 4.3%. That is as uncertain as the absorption near the edge.", "The shift exceeds the gap that it corrects, so the strength of the absorption near the edge is uncertain. Where that absorption is strong, the index is uncertain too, even at long wavelengths. In a magnet one shift for all transitions is crude, and those within an ion's own shell, which colour many such crystals, are missing. With Pb and Pu, spin–orbit coupling could lower the edge by anything from almost nothing to about 1.2 eV, and no value from this spectrum is corrected for that. If p, d or f levels of Pb and Pu form a band edge, spin–orbit coupling mixes them, which can brighten a weak or forbidden transition, though not one that parity forbids, and can shrink the spread between polarisations. r²SCAN misplaces the f levels of Pu, so the transitions from or to them are unreliable.", "The remaining notes are on the crystal's structure and ground state.", "Another structure of this formula, one built by analogy with a form of PbThV₂O₈, in space group I-4m2, lies 13 meV per atom below the crystal.", "The ground state's moments on plutonium are the spins alone, without the orbital moments that spin–orbit coupling brings. The real moments on plutonium, and their order, may be quite different, or they may vanish.", "The magnetic order is undecided, since the lowest states are too close to rank with confidence."]}, "run_times": {"this_property": ["HSE06 single point with band energies, 2 runs (12 atoms, 48 k-points, bands at 5 k-points, spin-polarised): 2.6 to 6.3 min each on 16 vCPUs.", "PBEsol+U single point, 2 runs (12 atoms, 18 k-points, spin-polarised): 6 to 11 s each on 4 vCPUs (AMD EPYC).", "PBEsol+U search for the lowest filling of the orbitals (12 atoms, 18 k-points, spin-polarised, light settings): 19 s on 4 vCPUs (AMD EPYC).", "r²SCAN single point with independent-particle optics, 2 runs (12 atoms, 256 k-points, spin-polarised): 97 s (1 k-point for the optics, 39 empty bands) and 5.4 min (63 empty bands, k·p interpolation between the k-points) on 16 vCPUs (Intel Xeon).", "Together these used 4.3 vCPU-hours."]}}